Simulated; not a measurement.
{"formula": "InMo6S8", "space_group": "R-3", "property": "electron–phonon coupling and superconductivity", "method": {"name": "An attempt at harmonic phonons and their coupling to the electrons by linear response in r²SCAN, without spin–orbit coupling", "program": "dft", "known_error": "In our tests, several metals that have been made had an imaginary phonon in PBEsol, and of the 48 that didn't, three had one in r²SCAN."}, "structure": {"cell": {"a": 9.405, "c": 10.905}, "sites": [["In", "3a", 0, 0, 0], ["Mo", "18f", 0.0159, 0.1726, 0.399], ["S", "6c", 0, 0, 0.2317], ["S", "18f", 0.0117, 0.3848, 0.2558]], "relaxed_in": "r²SCAN", "starting_structure": "a calculated one from the Materials Project"}, "values": {"electron_phonon_coupling_lambda": null, "superconducting_temperature_K": null}, "ground_state": {"method": "r²SCAN", "program": "dft", "energy_above_hull_meV_per_atom": 13, "magnetic_order": "none"}, "notes_on_the_results": {"notes": ["No value is given. In r²SCAN it has an imaginary harmonic phonon, of 8.3i meV at Γ. The crystal may distort, or be held by its atoms' own motion, or the functional may be wrong. Over the two modes of that frequency, In has 71% of the atoms' mean square displacement and S 23%. That displacement is 99% in the plane of a and b. Of the mean square motion between In and its nearest neighbours (S), nearly all is across the bonds."]}, "run_times": {"this_property": ["r²SCAN single point, 2 runs (15 atoms): 7 s (54 k-points) and 22 s (324 k-points) on 4 vCPUs (Intel Xeon).", "r²SCAN relaxation (15 atoms, 128 k-points, 2 steps): 20 s on 4 vCPUs (Intel Xeon).", "r²SCAN DFPT electron–phonon coupling with its ground state, Boltzmann resistivity and Eliashberg equations, stopped early after an imaginary phonon (15 atoms, 6×6×6 k-mesh, 2×2×2 q-mesh): 2.7 min on 60 vCPUs (AMD EPYC).", "Together these used 2.7 vCPU-hours."]}}